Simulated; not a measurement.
{"material": "amorphous SiO₂/largely crystalline HfO₂ with an oxide layer of 50% Sr and 50% Ti", "family": "dipole layers between amorphous silica and largely crystalline hafnia", "design": {"dopant": "Sr", "codopant": "Ti", "share": 50}, "added_cations_1e14_per_cm2": {"Sr": 3.63, "Ti": 3.63}, "method": "Learned potentials made this structure. NEP89 quenched the two films, and PET-MAD relaxed them, and then, with every mass set to 25 u, melted the middle of the stack at 5000 K, held it at 3200 K for 4.5 ps, cooled it to 1400 K in 9 ps and then to 100 K, and relaxed it. r²SCAN at 500 eV (PAW, Γ point, dipole correction) then relaxed it for up to 12 steps, towards 0.12 eV/Å. Atoms tagged 0 stayed where the potentials put them, and those tagged 2 moved as one body. The undoped stacks' and crystalline oxides' values were calculated beforehand in the DFT code, with the same PAW files. A threshold shift is the vacuum step of a blank, which is the same stack with a layer of HfO₂, less this stack's.", "check_against_measurements": "This method missed its check: for six elements, differences between mean shifts were 0.32 V off, where 0.25 was allowed and predicting no change gives 0.44. That supports a large change's direction, and not its size. The other quantities are unchecked. Measured with Sr alone, in other stacks: the most negative of five caps of unknown dose (Kirsch et al., Applied Physics Letters, 2008), whose shifts were 0.25 to 0.6 V in size (Sivasubramani et al., VLSI Symposium 2007). Measured with Ti alone, in other stacks: about +0.25 V for 1 nm of its oxide (Maeng et al., Applied Physics Letters 96, 082905, 2010).", "limits": "There is no silicon channel, gate metal or fixed charge, and the layer was put at the interface by hand. The potentials have no explicit long-range electrostatics. PET-MAD's energies favour large dipoles more than r²SCAN's do, so it probably exaggerates differences between layers. The slab's free faces can set its gap. The melt's height is fixed by an assumed volume for each oxide, which the added thickness mostly repeats.", "note": "This is one small glass. Its step scatters from glass to glass by 0.6 to 1.2 V, depending on the layer, so only the mean of many is a prediction. A state's shares are as the DFT code divides it among the atoms, and another division would give other shares.", "zero_of_the_shifts": "The blank only adds HfO₂ to HfO₂, which should shift nothing, yet its vacuum step lies 0.26 ± 0.05 V from that of the stack with no layer, for an unknown cause. So the zero of these shifts is unsure by about that much, and those from the blank were mostly more negative than the measured ones.", "threshold_shift_of_all_cells_V": {"mean": -0.597, "standard_error": 0.075, "cells": 128, "mean_from_the_stack_with_no_layer": -0.332}, "r2SCAN": {"vacuum_step_hafnia_less_silica_eV": -0.656, "slab_gap_eV": 2.588, "highest_filled_state_shares": {"O": 0.96, "Si": 0.0, "Hf": 0.04, "Sr": 0.0, "Ti": 0.0}, "lowest_empty_state_shares": {"O": 0.22, "Si": 0.01, "Hf": 0.04, "Sr": 0.0, "Ti": 0.74}, "threshold_shift_V": -0.733, "largest_force_left_eV_per_angstrom": 0.104, "dopants": {"Sr": {"effective_coordination_number": 6.16, "oxygen_bond_angstrom": 2.587, "share_of_its_oxygens_on_Si": 0.19, "share_of_its_oxygens_on_Hf": 0.85}, "Ti": {"effective_coordination_number": 4.46, "oxygen_bond_angstrom": 1.874, "share_of_its_oxygens_on_Si": 0.17, "share_of_its_oxygens_on_Hf": 0.83}}, "Si_O_Si_bridges": 47, "oxygens_on_one_Si": 4, "O_O_bonds": 0}, "structure_from_the_learned_potentials": {"cell_angstrom": [10.5, 10.5, 29.0], "elements": "O O O Si O O Si Si O O O O O O Si O O Si Si O O O Si O O Si Si Si Si O O O Si Si O O O O O O O O O Si O Si O O O O O O Si Si Si O Si O Si O Si O O Si O Si Si O O O O O O O Hf O O O Hf O O O Hf O O O O Hf Hf Hf O Hf Hf Hf O Hf Hf O Hf O Hf Hf O O O Hf Hf O O O O O Hf O O O Hf O O O Hf Hf O Hf O Hf Hf O O O O O O O O O Hf O O O O O O O O O Sr O O Ti Sr O Sr O O Sr O O O Ti Ti O O Ti", "tags": "00101011101100111000011000001111010101111000110011001100011111110000110021212221121112122211212111211121221221111212221222212111111222112222121211111111111111111111", "positions_angstrom": [[1.993, 1.491, 8.877], [4.124, 2.274, 7.48], [8.714, 10.48, 13.464], [9.264, 4.665, 5.956], [9.05, 9.49, 10.848], [5.684, 2.677, 5.449], [6.172, 10.07, 8.814], [4.014, 3.851, 11.05], [8.962, 3.397, 9.576], [8.797, 4.752, 7.51], [7.019, 9.024, 12.106], [0.995, 5.65, 9.577], [2.145, 7.383, 7.94], [10.11, 0.345, 8.632], [6.748, 5.048, 10.825], [5.401, 4.296, 17.408], [3.665, 3.668, 9.515], [0.971, 0.713, 7.87], [4.201, 2.12, 5.874], [4.209, 0.537, 5.512], [8.827, 8.846, 5.965], [4.472, 2.392, 11.593], [9.855, 0.299, 10.273], [0.707, 1.694, 6.587], [6.186, 9.282, 5.945], [2.077, 8.446, 6.708], [9.853, 7.606, 6.275], [4.667, 9.713, 6.333], [5.529, 1.133, 11.542], [4.831, 7.82, 11.561], [5.226, 4.854, 11.382], [6.692, 4.647, 9.246], [0.854, 7.152, 8.905], [9.124, 3.15, 11.216], [7.365, 2.613, 7.579], [7.905, 1.835, 15.136], [4.688, 10.034, 7.922], [6.257, 8.632, 9.541], [0.499, 6.019, 12.125], [0.893, 8.161, 10.159], [4.638, 10.441, 12.149], [10.065, 7.369, 7.902], [2.804, 2.816, 5.301], [7.881, 3.848, 8.497], [6.02, 0.726, 10.01], [8.065, 1.481, 13.52], [1.689, 9.894, 7.312], [1.978, 3.761, 7.578], [0.207, 3.641, 11.344], [7.845, 4.166, 11.616], [3.549, 8.567, 6.032], [7.71, 10.076, 7.969], [4.104, 8.965, 12.429], [1.059, 4.991, 11.047], [2.926, 2.761, 8.447], [8.186, 3.61, 5.283], [1.425, 3.113, 6.193], [9.099, 1.505, 11.021], [8.675, 9.15, 12.464], [8.774, 6.56, 17.671], [6.352, 8.024, 11.023], [0.848, 0.13, 10.952], [6.726, 1.497, 12.584], [1.105, 9.113, 11.44], [9.304, 6.249, 5.539], [7.235, 2.443, 5.957], [7.643, 9.903, 6.358], [7.726, 0.898, 5.667], [7.116, 6.608, 11.002], [2.596, 4.499, 11.611], [0.268, 4.088, 5.622], [0.856, 7.983, 5.724], [8.308, 4.746, 23.665], [9.529, 8.327, 20.026], [1.763, 2.994, 23.289], [9.553, 1.291, 20.011], [8.305, 1.247, 23.66], [0.292, 9.995, 21.903], [9.678, 8.244, 22.19], [7.328, 10.296, 18.692], [2.673, 8.512, 16.409], [0.29, 2.996, 21.902], [7.329, 0.945, 16.97], [0.365, 2.585, 15.46], [7.049, 5.189, 19.302], [3.015, 10.002, 21.706], [6.051, 10.153, 15.922], [1.764, 9.995, 23.291], [1.764, 6.493, 23.285], [7.015, 6.494, 23.292], [3.308, 3.213, 18.298], [1.811, 2.66, 16.907], [4.43, 8.246, 22.187], [2.541, 8.287, 18.431], [3.058, 8.247, 23.657], [5.687, 9.783, 19.666], [8.415, 6.694, 19.656], [9.246, 0.224, 17.15], [7.011, 2.994, 23.289], [0.622, 2.798, 18.505], [9.662, 10.082, 19.037], [7.306, 5.017, 17.193], [0.615, 1.246, 23.717], [10.45, 7.672, 15.683], [3.058, 4.744, 23.655], [9.678, 1.245, 22.19], [0.083, 6.101, 16.905], [5.867, 8.248, 23.717], [5.54, 2.994, 21.899], [6.74, 7.891, 19.755], [9.696, 4.888, 20.003], [3.343, 3.474, 15.598], [9.295, 3.126, 19.122], [3.017, 6.496, 21.701], [2.682, 0.874, 16.304], [5.543, 6.496, 21.903], [4.425, 1.244, 22.189], [0.617, 4.747, 23.715], [4.302, 9.697, 18.132], [8.266, 9.995, 21.706], [7.013, 9.995, 23.289], [9.676, 4.745, 22.19], [8.308, 8.245, 23.663], [5.139, 2.992, 19.041], [0.617, 8.242, 23.716], [5.329, 6.467, 19.135], [10.391, 6.971, 13.765], [1.716, 4.834, 16.834], [4.569, 4.721, 20.058], [3.568, 6.387, 18.107], [7.456, 2.702, 18.186], [8.265, 6.495, 21.707], [0.292, 6.494, 21.895], [5.866, 4.745, 23.714], [4.998, 1.203, 20.036], [9.325, 4.161, 17.117], [4.429, 4.744, 22.185], [5.864, 1.244, 23.716], [3.011, 2.99, 21.702], [3.057, 1.246, 23.665], [6.234, 6.744, 17.27], [8.262, 2.998, 21.705], [1.045, 6.927, 18.437], [5.544, 9.996, 21.896], [4.306, 6.082, 15.416], [2.546, 8.922, 12.092], [1.765, 4.111, 13.929], [9.061, 2.744, 13.168], [8.573, 7.795, 13.464], [9.167, 3.626, 15.157], [6.627, 7.868, 15.104], [0.086, 8.83, 12.703], [1.981, 4.829, 19.718], [10.172, 5.156, 14.735], [5.305, 1.58, 17.37], [0.592, 10.078, 15.774], [1.953, 6.756, 14.125], [1.052, 9.692, 18.467], [4.235, 8.157, 19.984], [3.257, 7.473, 15.024], [4.391, 0.232, 16.648], [7.615, 4.617, 15.249], [4.335, 8.604, 14.006], [3.748, 4.836, 16.71]]}, "structure_after_r2SCAN": {"cell_angstrom": [10.5, 10.5, 29.0], "elements": "O O O Si O O Si Si O O O O O O Si O O Si Si O O O Si O O Si Si Si Si O O O Si Si O O O O O O O O O Si O Si O O O O O O Si Si Si O Si O Si O Si O O Si O Si Si O O O O O O O Hf O O O Hf O O O Hf O O O O Hf Hf Hf O Hf Hf Hf O Hf Hf O Hf O Hf Hf O O O Hf Hf O O O O O Hf O O O Hf O O O Hf Hf O Hf O Hf Hf O O O O O O O O O Hf O O O O O O O O O Sr O O Ti Sr O Sr O O Sr O O O Ti Ti O O Ti", "tags": "00101011101100111000011000001111010101111000110011001100011111110000110021212221121112122211212111211121221221111212221222212111111222112222121211111111111111111111", "positions_angstrom": [[1.993, 1.491, 8.877], [4.124, 2.274, 7.48], [8.6, 10.36, 13.377], [9.264, 4.665, 5.956], [8.957, 9.398, 10.777], [5.684, 2.677, 5.449], [6.16, 10.034, 8.8], [3.935, 3.806, 11.056], [8.954, 3.405, 9.579], [8.797, 4.752, 7.51], [6.886, 8.961, 12.014], [0.971, 5.624, 9.525], [2.145, 7.383, 7.94], [10.11, 0.345, 8.632], [6.676, 4.982, 10.822], [5.183, 3.978, 17.232], [3.659, 3.68, 9.502], [0.971, 0.713, 7.87], [4.201, 2.12, 5.874], [4.209, 0.537, 5.512], [8.827, 8.846, 5.965], [4.338, 2.315, 11.558], [9.756, 0.232, 10.247], [0.707, 1.694, 6.587], [6.186, 9.282, 5.945], [2.077, 8.446, 6.708], [9.853, 7.606, 6.275], [4.667, 9.713, 6.333], [5.396, 1.055, 11.527], [4.65, 7.842, 11.352], [5.17, 4.767, 11.413], [6.654, 4.6, 9.239], [0.854, 7.152, 8.905], [9.052, 3.067, 11.212], [7.365, 2.613, 7.579], [7.766, 1.687, 15.039], [4.688, 10.034, 7.922], [6.256, 8.556, 9.435], [0.256, 5.912, 11.98], [0.9, 8.149, 10.158], [4.51, 10.384, 12.185], [10.065, 7.369, 7.902], [2.804, 2.816, 5.301], [7.881, 3.848, 8.497], [5.931, 0.64, 10.019], [7.95, 1.35, 13.431], [1.689, 9.894, 7.312], [1.978, 3.761, 7.578], [0.17, 3.512, 11.32], [7.792, 4.122, 11.606], [3.549, 8.567, 6.032], [7.71, 10.076, 7.969], [3.988, 8.887, 12.391], [0.96, 4.905, 10.973], [2.926, 2.761, 8.447], [8.186, 3.61, 5.283], [1.425, 3.113, 6.193], [8.932, 1.433, 10.913], [8.545, 9.029, 12.385], [8.549, 6.255, 17.499], [6.221, 7.97, 10.927], [0.708, 0.092, 11.02], [6.596, 1.43, 12.546], [0.987, 9.065, 11.477], [9.304, 6.249, 5.539], [7.235, 2.443, 5.957], [7.643, 9.903, 6.358], [7.726, 0.898, 5.667], [6.976, 6.554, 10.986], [2.502, 4.46, 11.573], [0.268, 4.088, 5.622], [0.856, 7.983, 5.724], [8.075, 4.442, 23.491], [9.307, 8.021, 19.845], [1.531, 2.689, 23.115], [9.355, 0.98, 19.845], [8.073, 0.943, 23.486], [0.06, 9.69, 21.73], [9.446, 7.94, 22.016], [7.13, 10.005, 18.527], [2.477, 8.212, 16.24], [0.058, 2.692, 21.728], [7.144, 0.676, 16.828], [0.174, 2.34, 15.33], [6.807, 4.906, 19.14], [2.782, 9.697, 21.532], [5.906, 9.906, 15.761], [1.532, 9.69, 23.117], [1.532, 6.189, 23.111], [6.782, 6.19, 23.119], [3.096, 2.922, 18.152], [1.627, 2.362, 16.775], [4.198, 7.942, 22.013], [2.345, 7.996, 18.266], [2.826, 7.942, 23.483], [5.485, 9.486, 19.501], [8.19, 6.393, 19.492], [9.054, -0.051, 16.986], [6.778, 2.69, 23.116], [0.416, 2.529, 18.361], [9.452, 9.779, 18.87], [7.068, 4.732, 17.032], [0.383, 0.941, 23.543], [10.275, 7.418, 15.592], [2.826, 4.44, 23.481], [9.446, 0.94, 22.016], [-0.113, 5.832, 16.789], [5.635, 7.944, 23.543], [5.308, 2.689, 21.725], [6.516, 7.597, 19.582], [9.465, 4.59, 19.833], [3.122, 3.167, 15.451], [9.084, 2.814, 18.985], [2.784, 6.192, 21.527], [2.487, 0.576, 16.159], [5.31, 6.192, 21.729], [4.193, 0.94, 22.016], [0.385, 4.443, 23.541], [4.125, 9.403, 17.941], [8.034, 9.691, 21.532], [6.781, 9.69, 23.115], [9.444, 4.441, 22.016], [8.076, 7.94, 23.489], [4.93, 2.695, 18.89], [0.385, 7.938, 23.542], [5.094, 6.172, 18.995], [10.177, 6.759, 13.673], [1.505, 4.541, 16.678], [4.338, 4.424, 19.892], [3.349, 6.093, 17.939], [7.238, 2.407, 18.069], [8.032, 6.19, 21.533], [0.06, 6.19, 21.721], [5.634, 4.44, 23.54], [4.788, 0.898, 19.862], [9.094, 3.851, 16.986], [4.197, 4.44, 22.011], [5.632, 0.94, 23.542], [2.779, 2.686, 21.528], [2.824, 0.942, 23.491], [5.988, 6.447, 17.12], [8.03, 2.694, 21.531], [0.841, 6.642, 18.306], [5.312, 9.691, 21.723], [4.058, 5.775, 15.235], [2.399, 8.919, 12.21], [1.549, 3.832, 13.802], [8.967, 2.59, 13.056], [8.397, 7.665, 13.368], [9.006, 3.416, 15.093], [6.478, 7.59, 15.013], [-0.074, 8.691, 12.676], [1.751, 4.511, 19.568], [10.009, 4.939, 14.626], [5.102, 1.302, 17.211], [0.406, 9.807, 15.602], [1.745, 6.561, 13.943], [0.841, 9.388, 18.29], [4.001, 7.875, 19.809], [3.079, 7.214, 14.846], [4.216, -0.044, 16.472], [7.455, 4.463, 15.097], [4.266, 8.347, 13.907], [3.535, 4.544, 16.552]]}, "run_times": ["melt and quench of 2 cells with the learned potential PET-MAD, 64 runs (164 atoms): 2,207 to 5,026 s each on 4 vCPUs (AMD EPYC, Intel Xeon).", "r²SCAN relaxation, 128 runs (164 atoms): 118 to 1,129 s each on 16 vCPUs (AMD EPYC, Intel Xeon).", "HSE06 single point, 4 runs (164 atoms): 443 to 894 s each on 16 vCPUs (AMD EPYC, Intel Xeon)."]}